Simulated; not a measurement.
{"formula": "Ba2Mg3H10", "space_group": "C2/m", "property": "refractive index and optical absorption", "method": {"name": "r²SCAN by independent particles, moved to HSE06's gap, without excitons, local fields, phonons or spin–orbit coupling", "program": "dft", "known_error": "In our tests on 54 crystals with direct gaps over 1.2 eV, it missed the refractive index measured below the gap by 3% on average, while Abbe numbers were about a quarter too high, and absorption near the edge was often only half the measured."}, "notes": ["The remaining notes are on the crystal's structure and ground state.", "The gap in r²SCAN is typically 20 to 30% too narrow, by our tests."], "values": {"refractive_index_at_long_wavelengths": 1.96, "electronic_permittivity": 3.85, "refractive_index_at_589_nm": 2.03, "refractive_index_at_589_nm_by_polarisation": {"at 45° from c": 2.02, "at 23° from a": 2.03, "along b": 2.04}, "birefringence_at_long_wavelengths": 0.015, "birefringence_at_589_nm": 0.018, "abbe_number": 20, "onset_of_direct_absorption_at_1_per_μm_eV": 4.49, "onset_above_band_gap_eV": 0.46, "onset_of_direct_absorption_at_10_per_μm_eV": 4.8, "direct_absorption_at_589_nm_per_μm": 0, "efficiency_of_an_ideal_solar_cell_0.5_μm_thick_by_direct_absorption_percent": 0.0}, "structure": {"cell": {"a": 17.936, "b": 5.835, "c": 7.836, "beta": 111.92}, "sites": [["Ba", "4i", 0.1149, 0, 0.7238], ["Ba", "4i", 0.215, 0, 0.3064], ["Mg", "4g", 0, 0.2457, 0], ["Mg", "4i", 0.3266, 0, 0.988], ["Mg", "4i", 0.4268, 0, 0.5547], ["H", "4e", 0.25, 0.25, 0], ["H", "4h", 0, 0.2811, 0.5], ["H", "4i", 0.0226, 0, 0.1804], ["H", "4i", 0.2671, 0, 0.7265], ["H", "4i", 0.3651, 0, 0.2552], ["H", "4i", 0.4771, 0, 0.8231], ["H", "8j", 0.1097, 0.2405, 0.0177], ["H", "8j", 0.1502, 0.2639, 0.4847]], "relaxed_in": "r²SCAN", "starting_structure": "a calculated one from the Materials Project"}, "ground_state": {"method": "r²SCAN", "program": "dft", "energy_above_hull_meV_per_atom": 0, "magnetic_order": "none"}, "notes_on_the_results": {"notes": ["Every transition is moved up by 0.49 eV, which makes the least direct gap 4.47 eV, as in HSE06. The band gap in HSE06 is 4.03 eV, and without phonons nothing is absorbed between the two.", "The transition across r²SCAN's least direct gap, at Γ, is weak: its Kane energy 2|p|²/m is 0.71 eV, as a mean over polarisations. The first transition at that point whose mean Kane energy is 1 eV or more lies 1.04 eV higher.", "Some polarisation reaches 1 per μm at 4.47 eV, and at 4.57 eV all of them do, a spread of 0.10 eV. The first polarisation lies at 22° from c and the last along b, 90° apart.", "Up to 11 eV, the mean ε₂, smoothed, has a peak of 6.6 at 6.1 eV.", "The onsets share the error of HSE06's gap. In our tests on crystals other than halides to which it gave 4 to 6 eV, HSE06 missed 14 measured band gaps by 0.4 eV on average, nearly always too narrow, and 28 edges of absorption by as much, either way."]}, "run_times": {"this_property": ["HSE06 single point with band energies (30 atoms, 16 k-points, bands at 7 k-points): 27 s on 16 vCPUs (AMD EPYC).", "r²SCAN single point with independent-particle optics, 2 runs (30 atoms, 48 k-points): 10 s (1 k-point for the optics, 70 empty bands) and 2.5 min (105 empty bands) on 16 vCPUs (AMD EPYC).", "Together these used 50 vCPU-minutes."]}}